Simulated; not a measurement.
{"formula": "Sr2TaO3N", "space_group": "Cmcm", "property": "phonon spectrum", "method": {"name": "harmonic phonons by finite displacements in r²SCAN", "program": "Our DFT code for the forces and phonopy 4.13 for the interpolation, with our own scripts for the force constants and sums", "known_error": "In our tests of r²SCAN, 11 of 136 crystals with a measured structure had an imaginary mode, and in 7 crystals whose lowest mode was at 20i to 73i cm⁻¹, VASP's lay within 9 cm⁻¹ of it."}, "notes": ["The force constants are from frozen waves at 6 distinct wavevectors, on a superlattice that is at least 11 Å across.", "The LO–TO splitting is from Born charges and ε∞ found by perturbation theory in our DFT code with r²SCAN.", "The optical frequencies at Γ are without the shift of the longitudinal modes.", "The zone's boundary is listed only where a wave doubles the cell.", "The dispersion's lines are in the reciprocal axes of the conventional cell, and run from Γ up to the wave that doubles the primitive cell. A point with * is interpolated, which is least sure for the lowest branches, and can make a real mode imaginary. At ζ = 0 the longitudinal modes have their shift for that direction.", "A negative frequency is an imaginary one.", "Wavevectors q are in the reciprocal axes of the conventional cell.", "The values leave out spin–orbit coupling.", "The remaining notes are on the crystal's structure and ground state.", "The gap in r²SCAN is typically 20 to 30% too narrow, by our tests."], "caution": "Some of these results are doubtful; see the notes after them.", "structure": {"cell": {"a": 12.502, "b": 5.778, "c": 5.718}, "sites": [["Sr", "8g", 0.1444, 0.2299, 0.25], ["Ta", "4c", 0, 0.7319, 0.25], ["O", "4a", 0, 0, 0], ["O", "8g", 0.1604, 0.775, 0.25], ["N", "4b", 0, 0.5, 0]], "relaxed_in": "r²SCAN", "starting_structure": "a calculated one from the Open Quantum Materials Database"}, "values": {"has_imaginary_modes": true, "most_imaginary_frequency_cm-1": -62, "most_imaginary_at": "Γ", "highest_frequency_cm-1": 1022, "optical_frequencies_at_gamma_cm-1": [-62, 81, 103, 104, 110, 114, 114, 120, 130, 138, 140, 147, 167, 171, 186, 194, 200, 201, 210, 212, 220, 262, 268, 287, 300, 325, 334, 353, 414, 428, 489, 490, 510, 518, 525, 579, 628, 682, 994], "highest_longitudinal_frequency_at_gamma_cm-1": 1022, "frequencies_at_zone_boundary_cm-1": {"q = (1/2, 1/2, 0)": [30, 72, 81, 86, 88, 89, 105, 115, 125, 128, 133, 147, 153, 161, 161, 164, 168, 185, 198, 211, 222, 230, 234, 237, 248, 270, 296, 307, 373, 389, 395, 425, 445, 475, 524, 526, 541, 548, 566, 697, 738, 1015], "q = (1, 0, 0)": [46, 54, 57, 88, 92, 92, 105, 105, 120, 125, 129, 129, 141, 143, 148, 169, 172, 178, 178, 185, 195, 213, 225, 235, 238, 266, 272, 300, 312, 355, 420, 420, 454, 482, 490, 526, 531, 576, 603, 680, 682, 994], "q = (1, 0, 1/2)": [62, 62, 100, 100, 116, 116, 118, 118, 130, 130, 138, 138, 160, 160, 174, 174, 178, 178, 190, 190, 207, 207, 246, 246, 256, 256, 302, 302, 385, 385, 431, 431, 441, 441, 536, 536, 538, 538, 592, 592, 940, 940], "q = (0, 0, 1/2)": [64, 64, 85, 85, 108, 108, 110, 110, 128, 128, 137, 137, 150, 150, 177, 177, 206, 206, 212, 212, 223, 223, 236, 236, 267, 267, 304, 304, 385, 385, 392, 392, 454, 454, 504, 504, 547, 547, 599, 599, 950, 950], "q = (1/2, 1/2, 1/2)": [71, 71, 91, 91, 98, 98, 106, 106, 125, 125, 131, 131, 136, 136, 177, 177, 182, 182, 195, 195, 227, 227, 267, 267, 275, 275, 341, 341, 364, 364, 431, 431, 443, 443, 514, 514, 523, 523, 568, 568, 937, 937]}, "dispersion_cm-1": {"(ζ, 0, 0)": {"ζ = 0": [-62, 0, 0, 0, 81, 103, 104, 110, 114, 114, 120, 130, 138, 140, 147, 167, 178, 186, 194, 200, 208, 210, 212, 220, 262, 268, 287, 300, 325, 334, 414, 428, 456, 489, 490, 518, 525, 579, 628, 670, 682, 994], "ζ = 1/2*": [-21, 35, 38, 76, 88, 97, 102, 108, 113, 116, 118, 141, 144, 147, 150, 154, 162, 175, 192, 201, 202, 207, 221, 223, 254, 266, 281, 300, 324, 340, 417, 425, 455, 473, 509, 519, 525, 576, 614, 676, 682, 994], "ζ = 1": [46, 54, 57, 88, 92, 92, 105, 105, 120, 125, 129, 129, 141, 143, 148, 169, 172, 178, 178, 185, 195, 213, 225, 235, 238, 266, 272, 300, 312, 355, 420, 420, 454, 482, 490, 526, 531, 576, 603, 680, 682, 994]}, "(0, ζ, 0)": {"ζ = 0": [-62, 0, 0, 0, 81, 103, 104, 110, 114, 114, 120, 130, 138, 142, 147, 171, 171, 186, 200, 201, 210, 212, 220, 248, 262, 287, 300, 325, 334, 353, 414, 424, 428, 490, 501, 510, 525, 525, 628, 682, 696, 1022], "ζ = 1/2*": [28, 70, 81, 87, 92, 92, 99, 110, 121, 133, 138, 141, 143, 161, 161, 169, 177, 194, 202, 214, 214, 217, 233, 239, 247, 274, 292, 323, 372, 390, 393, 413, 447, 485, 507, 537, 539, 541, 573, 697, 737, 1015], "ζ = 1": [46, 54, 57, 88, 92, 92, 105, 105, 120, 125, 129, 129, 141, 143, 148, 169, 172, 178, 178, 185, 195, 213, 225, 235, 238, 266, 272, 300, 312, 355, 420, 420, 454, 482, 490, 526, 531, 576, 603, 680, 682, 994]}, "(0, 0, ζ)": {"ζ = 0": [-62, 0, 0, 0, 103, 104, 110, 112, 114, 120, 130, 138, 140, 145, 167, 171, 186, 194, 200, 201, 203, 210, 212, 262, 268, 287, 300, 325, 334, 353, 408, 414, 428, 489, 490, 510, 518, 532, 579, 628, 873, 994], "ζ = 1/4*": [30, 43, 51, 78, 99, 104, 107, 116, 121, 123, 128, 133, 148, 167, 169, 179, 196, 200, 202, 206, 208, 223, 240, 242, 248, 264, 308, 330, 348, 364, 405, 419, 423, 480, 496, 509, 528, 543, 587, 615, 902, 982], "ζ = 1/2": [64, 64, 85, 85, 108, 108, 110, 110, 128, 128, 137, 137, 150, 150, 177, 177, 206, 206, 212, 212, 223, 223, 236, 236, 267, 267, 304, 304, 385, 385, 392, 392, 454, 454, 504, 504, 547, 547, 599, 599, 950, 950]}}, "density_of_states": {"bin_width_cm-1": 100, "percent_of_modes": [12, 33, 18, 9, 9, 13, 2, 1, 1, 2, 1], "percent_imaginary": 0.2}, "mean_frequency_cm-1": null, "zero_point_energy_meV_per_atom": null, "vibrational_entropy_J_per_K_mol_atoms": null, "isochoric_heat_capacity_J_per_K_mol_atoms": null}, "ground_state": {"method": "r²SCAN", "program": "our DFT code", "energy_above_hull_meV_per_atom": 0, "magnetic_order": "none"}, "notes_on_the_results": {"notes": ["There are imaginary modes at 1 of the 6 wavevectors that were calculated. The lowest calculated mode is 62i cm⁻¹ at Γ. It has 68% of its kinetic energy on O and 23% on Sr. O moves furthest. So the crystal would distort at 0 K, unless zero-point motion prevents it. Heat can make such a structure stable, which harmonic phonons can't show.", "The sums over the modes don't count as values, since they need every mode to be real. With every imaginary mode, which is 0.2% of all, taken as a real one of the same size, the sums over the zone give a mean frequency of 293 cm⁻¹, a zero-point energy of 54.4 meV per atom, and at 298 K an entropy of 25.2 and a heat capacity of 20.5 J/(K·mol of atoms)."]}, "run_times": {"this_property": ["Our DFT code, r²SCAN single point (14 atoms, 128 k-points): 16 s on 4 vCPUs (AMD EPYC).", "Our DFT code, r²SCAN single point, 63 runs: from 8 s (14 atoms, 128 k-points) to 29 s (28 atoms, 64 k-points) on 16 vCPUs (AMD EPYC), summing to 18 min.", "Our DFT code, r²SCAN DFPT permittivity and Born charges with their ground state (14 atoms, 120 k-points, further k-points of its own for the field's response): 37 s on 16 vCPUs (AMD EPYC).", "phonopy, phonon spectrum and thermal properties from given force constants (14 atoms): 3 s on 4 vCPUs (AMD EPYC).", "phonopy, phonon density of states from given force constants (14 atoms): 2 s on 4 vCPUs (AMD EPYC).", "phonopy, phonon dispersion from given force constants (14 atoms): 1 s on 4 vCPUs (AMD EPYC).", "Together these used 5.0 vCPU-hours."]}}